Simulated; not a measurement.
{"formula": "SrVAsO6", "space_group": "P-31c", "property": "elastic stiffness", "method": {"name": "r²SCAN, from the stresses under strains of about 1% with the atoms relaxed, at 0 K", "program": "dft", "known_error": "In our tests of r²SCAN on semiconductors and insulators without moments, the bulk modulus was typically 6% from the measured one (167 crystals), and the shear modulus 4%, mostly too high (57)."}, "notes": ["The constants are the independent ones, in Voigt's notation, with x along a and y in the plane of a and b.", "The first three moduli are a polycrystal's, as Hill's means of Reuss's and Voigt's bounds, and they give the sound speeds and the Debye temperature. The hydrostatic bulk modulus is a single crystal's, in the limit of zero pressure. The minimum conductivity is Cahill's estimate of what vibrations alone would carry in the same solid fully disordered, at high temperature, and isn't the crystal's.", "An elastically stable crystal can still have unstable vibrations.", "The remaining notes are on the crystal's structure and ground state.", "The gap in r²SCAN is typically 20 to 30% too narrow, by our tests."], "values": {"bulk_modulus_GPa": 117, "shear_modulus_GPa": 49.5, "young_modulus_GPa": 130, "poisson_ratio": 0.31, "elastically_stable": true, "elastic_constants_GPa": {"C11": 256, "C12": 131, "C13": 59.4, "C33": 133, "C44": 44.0, "C15": 24.9}, "density_g_per_cm3": 4.51, "hydrostatic_bulk_modulus_GPa": 107, "bulk_modulus_bounds_GPa": [107, 127], "shear_modulus_bounds_GPa": [42.6, 56.4], "universal_anisotropy_index": 1.8, "bulk_over_shear_modulus": 2.37, "young_moduli_along_x_y_z_GPa": [150, 150, 115], "linear_compressibilities_along_x_y_z_per_TPa": [1.66, 1.66, 6.02], "longitudinal_sound_speed_km_per_s": 6.37, "transverse_sound_speed_km_per_s": 3.31, "mean_sound_speed_km_per_s": 3.71, "debye_temperature_K": 474, "minimum_lattice_thermal_conductivity_W_per_m_K": 1.3}, "structure": {"cell": {"a": 4.949, "c": 10.742}, "sites": [["Sr", "2b", 0, 0, 0], ["V", "2c", "1/3", "2/3", 0.25], ["As", "2d", "2/3", "1/3", 0.25], ["O", "12i", 0.0063, 0.3917, 0.653]], "relaxed_in": "r²SCAN", "starting_structure": "a calculated one from the Alexandria database"}, "ground_state": {"method": "r²SCAN", "program": "dft", "energy_above_hull_meV_per_atom": 58, "magnetic_order": "none"}, "run_times": {"this_property": ["r²SCAN relaxation in a fixed cell for the elastic constants, 5 runs (18 atoms, 108 k-points): from 6 s (2 steps) to 19 s (6 steps) on 16 vCPUs, summing to 56 s."]}}